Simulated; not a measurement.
{"formula": "NdFe3(BO3)4", "space_group": "R32", "property": "surface energy and band edges", "of": {"face": "(1 0 -1 1)", "terminations": ["O, with O at 0.67 Å and B at 0.89 Å beneath it as cut", "O, with O at 0.10 Å and Fe at 0.53 Å beneath it as cut"]}, "method": {"name": "r²SCAN+U (U = 2.5 eV on Fe) on a slab, with HSE06 for the band edges that are marked so", "program": "our DFT code", "known_error": "Magnets with a gap are untested, and on ten faces of other crystals ionisation energies were on average 0.8 eV too low in r²SCAN and 0.4 eV off in HSE06, and up to 1.7 and 1.1 too low. No slab in those tests had a U."}, "notes": ["The slab was started in the crystal's magnetic order, and no other was tried at the face.", "The band edges are the crystal's own, and leave out the face's states in the gap, which either side may hold.", "The moments are sizes, for each element's outermost atoms, however deep those lie. Each is within a sphere whose radius is about 0.4 of its atom's shortest bond, so a change in that bond at the face changes the value by that alone.", "The cut breaks 8.3 Fe–O (1.97 to 2.06 Å) and 2.8 Nd–O (2.41 Å) bonds per nm², for the two new faces together.", "The slab's two sides differ, so its energy and stress are their means, and any pair of numbers is in the order of the terminations.", "With a U, the d or f electrons at a face may have several states, and no other was sought.", "The band edges leave out the 4f levels of Nd, which may really lie in the gap and set the ionisation energy or the affinity.", "The slab is bare and stoichiometric. A learned potential (PET-OMat) chose its cut and starting positions, from which r²SCAN+U relaxed it, with its middle held. A reconstruction may have been missed.", "The remaining notes are on the crystal's structure and ground state.", "Nd is calculated as trivalent, with its 4f electrons held in the core, so their moment and levels are left out. Its PAW file is pslibrary's, regenerated with an added f projector that was set by agreement with VASP.", "In our tests on oxides, the gap in r²SCAN with a U missed measured ones by 0.5 eV on average, and was about as often too wide as too narrow.", "r²SCAN+U can choose the wrong magnetic order, or give one to a crystal that really has none."], "structure": {"cell": {"a": 9.614, "c": 7.643}, "sites": [["Nd", "3a", 0, 0, 0], ["Fe", "9d", 0.5497, 0, 0], ["B", "3b", 0, 0, 0.5], ["B", "9e", 0.4472, 0, 0.5], ["O", "9e", 0.5906, 0, 0.5], ["O", "9e", 0.8564, 0, 0.5], ["O", "18f", 0.0249, 0.214, 0.1854]], "relaxed_in": "r²SCAN+U (U = 2.5 eV on Fe)", "starting_structure": "a measured one from the Crystallography Open Database", "slab": {"atoms": 120, "thickness_A": 16.9, "surface_cell": {"a": 7.53, "b": 9.61, "gamma": 90.0}}}, "values": {"mean_surface_energy_J_per_m2": 0.85, "ionisation_energy_eV": [6.93, 7.39], "electron_affinity_eV": [4.29, 4.75], "ionisation_energy_hse06_eV": [7.74, 8.21], "electron_affinity_hse06_eV": [4.01, 4.48], "filled_surface_states_above_valence_top_eV": 0.71, "mean_tensile_surface_stress_averaged_over_directions_N_per_m": 2.2, "outer_atoms_move_out_from_slab_middle_A": [{"O": -0.04}, {"O": -0.12}], "moment_within_spheres_of_topmost_atoms_μB": [{"Fe": 3.93}, {"Fe": 3.88}], "their_moment_within_spheres_in_the_crystal_μB": [{"Fe": 4.03}, {"Fe": 4.03}]}, "ground_state": {"method": "r²SCAN+U", "program": "our DFT code", "energy_above_hull_meV_per_atom": 15, "magnetic_order_without_4f_moments": "antiferromagnetic"}, "run_times": {"this_property": ["The learned potential PET-OMat, first guess at the structure, which DFT may not use (40 atoms): 8 s on 4 vCPUs (Intel Xeon).", "The learned potential PET-OMat, screening and relaxations of candidate slabs, 5 runs: from 8 s (at most 96 atoms) to 15 min (at most 200 atoms, 9 faces) on 16 vCPUs (AMD EPYC), summing to 30 min.", "Our DFT code, r²SCAN+U single point, 18 runs (spin-polarised): from 27 s (40 atoms, 45 k-points) to 16 min (320 atoms, 4 k-points, cell with vacuum) on 16 vCPUs, summing to 68 min.", "Our DFT code, r²SCAN+U relaxation in a fixed cell, 6 runs (spin-polarised, cell with vacuum): from 91 s (80 atoms, 6 k-points, 6 steps) to 6.5 min (200 atoms, 4 k-points, 6 steps) on 16 vCPUs (AMD EPYC), summing to 24 min.", "Our DFT code, r²SCAN+U relaxation in a fixed cell, 2 runs (320 atoms, 4 k-points, spin-polarised, cell with vacuum): 7.4 min (6 steps) and 11 min (7 steps) on 32 vCPUs (AMD EPYC).", "Our DFT code, r²SCAN+U single point with band energies, 4 runs (spin-polarised): from 13 s (40 atoms, 3×3×3 k-mesh, bands at 1 k-point) to 27 min (320 atoms, 4 k-points, bands at 14 k-points, cell with vacuum) on 16 vCPUs (AMD EPYC), summing to 42 min.", "Our DFT code, r²SCAN+U single point with band energies (320 atoms, 4 k-points, bands at 14 k-points, spin-polarised, cell with vacuum): 16 min on 32 vCPUs (AMD EPYC).", "Our DFT code, HSE06 single point with band energies (40 atoms, 3×3×3 k-mesh, bands at 2 k-points, spin-polarised): 5.4 min on 16 vCPUs (Intel Xeon).", "Our DFT code, HSE06 single point, 4 runs (spin-polarised, cell with vacuum): from 45 min to 70 min (both of those: 200 atoms, 1 k-point) on 32 vCPUs, summing to 3.8 h.", "Together these used 186 vCPU-hours.", "These runs were for 4 cuts of its faces together."]}}